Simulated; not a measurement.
{"formula": "Ni3Pb2S2", "space_group": "R-3m", "property": "optical response and colour of a metal", "method": {"name": "r²SCAN", "program": "dft", "known_error": "In our tests on 21 metals, its reflectance near 633 nm missed the measured one by 4 percentage points in the median, but by 19 to 28 in copper, TiN and AuAl₂, and in an earlier test by 38 in VN."}, "notes": ["The spectrum is that of independent particles, without local fields or spin–orbit coupling. The free electrons' damping isn't calculated, but taken as 0.1 eV. The transitions between bands are smeared by 0.1 eV, and their lifetimes, which would smooth peaks and dips, are left out.", "A reflectance is a flat surface's at normal incidence, and the colour is that of its mirror reflection in daylight. They and ε are means over polarisations. The film is free-standing and has that mean ε, and the sunlight is AM1.5G. The sphere is far smaller than the wavelength, and a value for a range is a mean over photon energy. The dip is the lowest clear local minimum from 390 to 750 nm, and its place is only rough.", "The lowest plasmon is taken as the first energy at which ε₁ rises through zero with an ε₂ under 2, or under 5 if that zero is sharp. The strongest peak of energy loss can lie far higher. Over 8 eV ε₁ often grazes zero, so the plasmon can be many eV wide, and another zero could have counted. Its energy hasn't been tested against measurement."], "caution": "The crystal's structure or ground state is in some doubt; see the notes after the results.", "values": {"unscreened_plasma_energy_of_free_electrons_eV": 2.06, "least_unscreened_plasma_energy_over_polarisations_eV": 1.92, "polarisation_of_plasmon_and_onset": "none, as they are those of the mean ε", "lowest_plasmon_eV": 15.46, "interband_onset_eV": null, "reflectance_percent": {"450 nm": 50, "550 nm": 50, "633 nm": 48, "650 nm": 47}, "permittivity_at_633_nm": {"ε1": 5.0, "ε2": 17}, "dip_in_reflectance": {"wavelength_nm": 670, "reflectance_percent": 47}, "interband_ε2": {"0.5 eV": 63, "0.75 eV": 38, "1 eV": 26, "1.25 eV": 23, "1.5 eV": 20, "2 eV": 18, "3 eV": 12, "5 eV": 7.3}, "colour_CIELAB": {"L*": 76, "a*": -2, "b*": 0, "C*": 2}, "sunlight_absorbed_by_an_opaque_piece_percent": 48, "daylight_through_a_10_nm_film_percent": 25, "width_of_hyperbolic_range_eV": 0.0, "absorption_of_a_small_sphere_in_water_um2_per_um3": {"400 to 700 nm": 15, "700 to 1350 nm": 6.0}, "mean_interband_ε2_from_800_to_2500_nm": 32}, "structure": {"cell": {"a": 5.635, "c": 13.581}, "sites": [["Ni", "9d", 0.5, 0, 0.5], ["Pb", "3a", 0, 0, 0], ["Pb", "3b", 0, 0, 0.5], ["S", "6c", 0, 0, 0.2721]], "relaxed_in": "r²SCAN", "starting_structure": "a measured one from the Crystallography Open Database"}, "ground_state": {"method": "r²SCAN", "program": "dft", "energy_above_hull_meV_per_atom": 4, "magnetic_order": "none"}, "notes_on_the_results": {"notes": ["The DFT code found the electrons' ground state again for the spectrum, with its own PAW datasets, at the structure that an earlier build had relaxed. The spectrum's ε₁ includes, at each photon energy, the part from the empty bands above those that are summed, and from the atoms' cores where their datasets allow that.", "The free electrons' plasma energy is 2.06 eV (2.1 across c and 1.9 along c). The mean ε₁ first rises through zero at 0.35 eV, but with an ε₂ of 80 that is too damped to count as a plasmon. The lowest zero that is sharp, or has little loss, is the plasmon at 15.46 eV.", "The mean ε₂ of the transitions between bands is already over 1 at 0.3 eV, the lowest energy that is looked at, so no onset is given. A clear window, in which it stays under 1 just above the plasmon, is looked for only where the plasmon lies under 5 eV.", "At 633 nm, by axis, ε is 2.5 + 20i across c and 10 + 12i along c. Depending on the polarisation, it reflects 52% across c and 40% along c, a contrast of 12 points.", "The absorption of a small sphere of it in water has no strong, clear peak between 0.5 and 5 eV, but rises to 60 μm² per μm³ by 5 eV. The sphere's plasmon needs ε₁ near −3.5 and a small ε₂.", "From 2.30 eV to 4.79 eV, ε₁ is negative for one polarisation and positive for another, and that is the widest of several such stretches. But to count as hyperbolic it has to be larger in size than ε₂ in both, and no such range is 0.05 eV wide. Within that stretch it comes nearest at 2.72 eV, where ε is −4.0 + 14i across c and 5.6 + 15i along c.", "ε₁ only grazes zero at the plasmon of 15.46 eV, so a small change in ε₁ would remove that crossing. At energies just above the plasmon it stays under 0.03, and it turns negative again at 15.68 eV. Its widest positive stretch after that is from 16.40 eV to 21.53 eV.", "The remaining notes are on the crystal's structure and ground state.", "Learned potentials relaxed some other structures of this formula and put them higher, and DFT didn't calculate them, so one may still be lower."]}, "run_times": {"this_property": ["r²SCAN single point with independent-particle optics (7 atoms, 8×8×8 k-mesh, 55 empty bands, k·p interpolation between the k-points): 37 s on 16 vCPUs (Intel Xeon)."]}}